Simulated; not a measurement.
{"formula": "Ca2PtO4", "space_group": "Pbam", "property": "Seebeck coefficient against doping and temperature", "of": {"carriers": "electrons"}, "method": {"name": "Boltzmann equation at a constant relaxation time, on r²SCAN's bands with spin–orbit coupling", "program": "The DFT code and BoltzTraP2 26.3.1", "known_error": "In our only tests with gaps over 1 eV in r²SCAN, on three oxides and TiCoSb, whose gaps reach 2.2 eV, it fell short of all 14 measured coefficients, typically by a third. Our checks add no k-points between the lines that a note describes, so a value can occasionally be off by several times what they show, above all where many bands cross near an edge, as in a supercell."}, "notes": ["Each mass is that of one parabolic band with as many electrons and the same conductivity or Seebeck coefficient.", "The values without an axis are for grains of all orientations side by side.", "While one sign of carrier conducts, the coefficient depends on how the relaxation time changes with energy, and not on its length. The second set of values has scattering in proportion to the density of states, which in doped crystals missed measurements by more, nearly always falling short, and sometimes had the wrong sign.", "Doping only moves the Fermi level in the static crystal's bands, which is crude at 10²¹ per cm³. Phonon drag and polarons are left out, and whether the crystal can be so doped or so heated isn't calculated.", "The remaining notes are on the crystal's structure and ground state.", "In our tests on compounds of Rh, Ir, Pd, Pt or Au with oxygen or a halogen, the gap in r²SCAN was typically 30 to 50% narrower than HSE06's, which may itself be too wide."], "caution": "Some of these results are doubtful; see the notes after them.", "structure": {"cell": {"a": 5.736, "b": 9.49, "c": 3.226}, "sites": [["Ca", "4g", 0.0781, 0.3154, 0], ["Pt", "2b", 0, 0, 0.5], ["O", "4g", 0.2127, 0.048, 0], ["O", "4h", 0.137, 0.8026, 0.5]], "relaxed_in": "r²SCAN", "starting_structure": "a calculated one from the Open Quantum Materials Database"}, "values": {"net_doping_per_cm3": [1e+18, 1e+19, 1e+20, 1e+21], "seebeck_coefficient_microvolt_per_K": {"300 K": [-653, -456, -262, -98], "600 K": [-739, -540, -343, -155], "900 K": [-772, -583, -385, -191]}, "seebeck_coefficient_with_scattering_by_density_of_states_microvolt_per_K": {"300 K": [-592, -395, -204, -62], "600 K": [-687, -489, -293, -116], "900 K": [-738, -548, -352, -168]}, "seebeck_coefficient_by_axis_microvolt_per_K": {"a": {"300 K": [-660, -462, -268, -103], "600 K": [-744, -546, -348, -158], "900 K": [-774, -581, -383, -186]}, "b": {"300 K": [-614, -416, -220, -39], "600 K": [-680, -481, -283, -91], "900 K": [-653, -522, -324, -129]}, "c": {"300 K": [-658, -460, -267, -102], "600 K": [-744, -545, -348, -159], "900 K": [-782, -590, -392, -198]}}, "conductivity_over_relaxation_time_1e18_per_ohm_m_s": {"300 K": [0.022, 0.22, 2.1, 18], "600 K": [0.018, 0.18, 1.7, 16], "900 K": [0.015, 0.15, 1.4, 13]}, "conductivity_over_relaxation_time_by_axis_1e18_per_ohm_m_s": {"a": {"300 K": [0.021, 0.21, 2.0, 18], "600 K": [0.018, 0.18, 1.7, 16], "900 K": [0.015, 0.15, 1.5, 14]}, "b": {"300 K": [0.0078, 0.078, 0.73, 3.9], "600 K": [0.0042, 0.042, 0.4, 2.7], "900 K": [0.0027, 0.026, 0.25, 1.9]}, "c": {"300 K": [0.037, 0.37, 3.6, 33], "600 K": [0.031, 0.31, 3.1, 28], "900 K": [0.027, 0.26, 2.6, 24]}}, "undoped_seebeck_coefficient_microvolt_per_K": {"900 K": -242}, "undoped_seebeck_coefficient_with_scattering_by_density_of_states_microvolt_per_K": {"900 K": -266}, "undoped_seebeck_coefficient_by_axis_microvolt_per_K": {"a": {"900 K": -520}, "b": {"900 K": 675}, "c": {"900 K": -490}}, "undoped_conductivity_over_relaxation_time_1e18_per_ohm_m_s": {"900 K": 0.002}, "undoped_conductivity_over_relaxation_time_by_axis_1e18_per_ohm_m_s": {"a": {"900 K": 0.0017}, "b": {"900 K": 0.0013}, "c": {"900 K": 0.0031}}, "undoped_carriers_of_each_sign_per_cm3": {"900 K": 8.6e+16}, "fermi_level_above_the_conduction_band_bottom_eV": {"300 K": [-0.13, -0.07, -0.01, 0.09], "600 K": [-0.32, -0.2, -0.08, 0.06], "900 K": [-0.54, -0.36, -0.18, 0.02]}, "conductivity_mass_in_electron_masses": {"300 K": [1.3, 1.3, 1.3, 1.5], "600 K": [1.6, 1.6, 1.6, 1.8], "900 K": [1.9, 1.9, 1.9, 2.1]}, "seebeck_mass_in_electron_masses": {"300 K": [3.5, 3.5, 3.5, 3.5], "600 K": [3.3, 3.3, 3.3, 3.2], "900 K": [3.1, 3.1, 3.1, 3.0]}, "highest_power_factor_over_relaxation_time_1e10_W_per_m_K2_s": {"300 K": 20, "600 K": 38, "900 K": 48}, "doping_at_that_power_factor_per_cm3": {"300 K": 4e+20, "600 K": 8e+20, "900 K": 1e+21}, "seebeck_coefficient_at_that_power_factor_microvolt_per_K": {"300 K": -150, "600 K": -173, "900 K": -191}, "gap_of_these_bands_eV": 1.46}, "ground_state": {"method": "r²SCAN", "program": "dft", "energy_above_hull_meV_per_atom": 0, "magnetic_order": "none"}, "notes_on_the_results": {"notes": ["The bands have a gap of 1.46 eV, against a gap of 1.41 eV without spin–orbit coupling.", "Within 0.3 eV of their bottom, the conduction bands have minima at a point near k = (0.5, 0, 0.32) (2 valleys, shared by 2 bands). Here k is in the reciprocal axes of the conventional cell. Valleys with a barrier of under 15 meV between them count as one. Where two bands cross, the interpolation can make the crossing look like a valley.", "The sums count the calculated bands' states within 1.2 eV of the band edges, with BoltzTraP2's limit on the Fermi function's argument (fd._FD_XMAX) set to 60. For the second set, our script finds the mean squared velocity at each energy in bins of 0.005 meV, on up to eight randomly shifted k-meshes.", "BoltzTraP2 interpolated the bands from 586 k-points that symmetry leaves distinct, and misses further points near the edges by about 1 meV. The crystal's lattice planes lie up to 9.5 Å apart, so each k-point near a band edge was put on a line of 12 across the zone, at right angles to those planes. As a check, the sums were repeated with lines of half as many, and with a Fourier series that is smoother from one line to the next, each time with other random shifts. That changes the given tables of Seebeck coefficients and conductivities by 2% or less, with a coefficient's size taken as at least 86 μV/K and at most 500.", "The undoped values hang on the gap, and the coefficient above all on the assumption that electrons and holes have the same relaxation time. At 900 K they hold only for a perfect crystal, since a real one's defects can outnumber so few carriers. At 300 and 600 K so few carriers cross the gap that they aren't given.", "The highest power factor is sought among the dopings of 10¹⁷ to 10²¹ per cm³ that give the coefficient the carriers' own sign, and leave the Fermi level within 0.5 eV of the gap. At 900 K it is still rising at one of those limits."]}, "run_times": {"this_property": ["r²SCAN+SOC single point with band energies, 3 runs (14 atoms, 60 k-points): from 17 s (bands at 48 k-points) to 35 s (bands at 174 k-points) on 16 vCPUs (AMD EPYC), summing to 75 s.", "r²SCAN+SOC single point with band energies, 2 runs (14 atoms, 60 k-points): 47 s (bands at 176 k-points) and 74 s (bands at 175 k-points) on 16 vCPUs (Intel Xeon).", "BoltzTraP2, band interpolation and Boltzmann transport, 3 runs (14 atoms, 6 bands): from 11 s (356 irreducible k-points) to 13 s (586 irreducible k-points) on 4 vCPUs (AMD EPYC), summing to 35 s.", "BoltzTraP2, band interpolation and search for valleys (14 atoms, 6 bands, 241 irreducible k-points): 3 s on 4 vCPUs (Intel Xeon).", "Together these used 55 vCPU-minutes."]}}